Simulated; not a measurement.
{"formula": "Zn5Al", "space_group": "P4/mmm", "property": "optical response and colour of a metal", "method": {"name": "r²SCAN", "program": "dft", "known_error": "In our tests on 21 metals, its reflectance near 633 nm missed the measured one by 4 percentage points in the median, but by 19 to 28 in copper, TiN and AuAl₂, and in an earlier test by 38 in VN."}, "notes": ["The spectrum is that of independent particles, without local fields or spin–orbit coupling. The free electrons' damping isn't calculated, but taken as 0.1 eV. The transitions between bands are smeared by 0.1 eV, and their lifetimes, which would smooth peaks and dips, are left out.", "A reflectance is a flat surface's at normal incidence, and the colour is that of its mirror reflection in daylight. They and ε are means over polarisations. The film is free-standing and has that mean ε, and the sunlight is AM1.5G. The sphere is far smaller than the wavelength, and a value for a range is a mean over photon energy. The dip is the lowest clear local minimum from 390 to 750 nm, and its place is only rough.", "The lowest plasmon is taken as the first energy at which ε₁ rises through zero with an ε₂ under 2, or under 5 if that zero is sharp. The strongest peak of energy loss can lie far higher. Over 8 eV ε₁ often grazes zero, so the plasmon can be many eV wide, and another zero could have counted. Its energy hasn't been tested against measurement."], "structure": {"cell": {"a": 2.756, "c": 11.562}, "sites": [["Zn", "1a", 0, 0, 0], ["Zn", "2g", 0, 0, 0.3268], ["Zn", "2h", 0.5, 0.5, 0.1623], ["Al", "1d", 0.5, 0.5, 0.5]], "relaxed_in": "r²SCAN", "starting_structure": "a calculated one from the Alexandria database"}, "values": {"unscreened_plasma_energy_of_free_electrons_eV": 10.34, "least_unscreened_plasma_energy_over_polarisations_eV": 9.55, "polarisation_of_plasmon_and_onset": "across c", "lowest_plasmon_eV": 12.92, "interband_onset_eV": null, "reflectance_percent": {"450 nm": 79, "550 nm": 81, "633 nm": 92, "650 nm": 93}, "permittivity_at_633_nm": {"ε1": -33, "ε2": 7.7}, "dip_in_reflectance": {"wavelength_nm": 520, "reflectance_percent": 77}, "interband_ε2": {"0.5 eV": 192, "0.75 eV": 111, "1 eV": 40, "1.25 eV": 19, "1.5 eV": 9.8, "2 eV": 6.5, "3 eV": 12, "5 eV": 1.6}, "plasmonic_quality_−ε1/ε2_at_633_nm": 4.2, "colour_CIELAB": {"L*": 93, "a*": 6, "b*": 3, "C*": 6}, "sunlight_absorbed_by_an_opaque_piece_percent": 10, "daylight_through_a_10_nm_film_percent": 20, "width_of_hyperbolic_range_eV": 0.0, "absorption_of_a_small_sphere_in_water_um2_per_um3": {"400 to 700 nm": 6.5, "700 to 1350 nm": 0.4}, "mean_interband_ε2_from_800_to_2500_nm": 67}, "ground_state": {"method": "r²SCAN", "program": "dft", "energy_above_hull_meV_per_atom": 32, "magnetic_order": "none"}, "notes_on_the_results": {"notes": ["The free electrons' plasma energy is 10.34 eV (10.7 across c and 9.5 along c). The plasmon is given for light polarised across c, where the crystal conducts best. With the transitions between bands, the lowest plasmon lies at 12.92 eV, where that polarisation's ε₁ rises through zero and ε₂, with the free electrons' part, is 0.66.", "Up to 8 eV, the mean ε₂ of the transitions between bands has a local peak of 15 at 2.5 eV. For light polarised across c, the ε₂ of the transitions between bands is already over 1 at 0.3 eV, the lowest energy that is looked at, so no onset is given. A clear window, in which it stays under 1 just above the plasmon, is looked for only where the plasmon lies under 5 eV.", "At 633 nm, depending on the polarisation, it reflects 92% across c and 94% along c, a contrast of 2 points.", "The absorption of a small sphere of it in water has no strong, clear peak between 0.5 and 5 eV, but rises to 49 μm² per μm³ by 5 eV. The sphere's plasmon needs ε₁ near −3.5 and a small ε₂."]}, "run_times": {"this_property": ["r²SCAN single point with independent-particle optics (6 atoms, 676 k-points, 338-point k-mesh for the optics, 61 bands, k·p interpolation between the k-points): 64 s on 4 vCPUs (AMD EPYC)."]}}